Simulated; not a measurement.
{"formula": "YTaAl", "space_group": "P4/nmm", "property": "Bader charges", "method": {"name": "r²SCAN, with Bader's analysis of the density", "program": "our DFT code", "known_error": "In our tests on over 100 crystals, our DFT code's and VASP's mean charges of an element differed by 0.01 e in the median, and by about 0.3 e at most, in perchlorates, where our DFT code's match a calculation with all the electrons."}, "notes": ["A Bader charge is not an oxidation state: in a salt it's usually smaller, and in an alloy it also counts how the atoms share the space.", "Our own script averages the atoms' charges, and gives any maximum of the density on a bond between two like atoms of a non-metal or metalloid to those atoms.", "Electrons between the atoms, as in an electride, count as an atom's unless the density has a maximum there.", "The values leave out spin–orbit coupling."], "values": {"mean_charges_e": {"Y": 1.52, "Ta": -0.3, "Al": -1.23}, "mean_basin_volumes_Å3": {"Y": 18.1, "Ta": 22.4, "Al": 27.4}}, "structure": {"origin_choice": 2, "cell": {"a": 4.094, "c": 8.1}, "sites": [["Y", "2c", 0.25, 0.25, 0.3392], ["Ta", "2a", 0.75, 0.25, 0], ["Al", "2c", 0.25, 0.25, 0.7617]], "relaxed_in": "r²SCAN", "starting_structure": "a calculated one from the Alexandria database"}, "ground_state": {"method": "r²SCAN", "program": "our DFT code", "energy_above_hull_meV_per_atom": 88, "magnetic_order": "none"}, "run_times": {"this_property": ["Our DFT code, r²SCAN single point with Bader charges (6 atoms, 648 k-points): 14 s on 4 vCPUs (AMD EPYC)."]}}